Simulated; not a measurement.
{"formula": "CuAgAu2", "space_group": "I4/mmm", "property": "orbital make-up of the electronic states", "method": {"name": "r²SCAN, with Löwdin's projections of the states", "program": "our DFT code", "known_error": "In our tests on 61 crystals, our DFT code and VASP agreed within 0.05 eV on a centre and 1 point on a share nine times in ten, but another choice of orbitals often changes a share by 10 to 60% of itself, and typically moves a centre by 0.1 eV, or by 0.3 for an early metal's d and 0.7 for a metal's p."}, "notes": ["Our DFT code projects the states on free atoms' orbitals, made orthogonal by Löwdin's method, and our own script averages over energy, so counts and shares are approximate.", "A shell's centre is the mean energy of the middle 80% of its filled states, over all its element's atoms, and its marks are the means around their 10% and 90% points. Its count includes its share of the bonds, so a formally empty shell has one too.", "Energies are from the Fermi level, and states are counted down to −12 eV. A shell may have gaps between its marks, so its centre is a mean and needn't be a level. Weight in a distant band can pull a mark far out, and the centre too.", "Densities of states are of both spins, and are converged to about 5%, except beside narrow peaks and in dips. Those at the Fermi level are averaged over about 0.1 eV, so beside a steep edge they take in its tail.", "These states are calculated without spin–orbit coupling, which would split Au 5d."], "caution": "Some of these results are doubtful; see the notes after them.", "values": {"filled_shells": {"Cu 3d": {"electrons_per_atom": 9.8, "centre_eV": -2.35, "lower_mark_eV": -4.0, "upper_mark_eV": -1.8}, "Ag 4d": {"electrons_per_atom": 9.9, "centre_eV": -4.82, "lower_mark_eV": -6.4, "upper_mark_eV": -2.9}, "Au 5d": {"electrons_per_atom": 9.8, "centre_eV": -4.63, "lower_mark_eV": -6.4, "upper_mark_eV": -2.5}}, "states_at_the_fermi_level_per_eV_per_atom": 0.26, "mean_states_per_eV_per_atom_in_ranges_from_the_fermi_level": {"−1.5 to 0 eV": 0.27, "−0.3 to 0 eV": 0.24, "0 to 0.3 eV": 0.27, "0 to 1.5 eV": 0.26}, "shares_at_the_fermi_level_percent": {"Au 5d": 16, "Cu 3d": 8, "Ag 4d": 4, "the rest": 72}, "states_at_the_fermi_level_per_eV_per_atom_of_its_element": {"Cu 3d": 0.082, "Ag 4d": 0.042, "Au 5d": 0.085}}, "structure": {"cell": {"a": 4.015, "c": 7.951}, "sites": [["Cu", "2a", 0, 0, 0], ["Ag", "2b", 0, 0, 0.5], ["Au", "4d", 0, 0.5, 0.25]], "relaxed_in": "r²SCAN", "starting_structure": "a calculated one from the Alexandria database"}, "ground_state": {"method": "r²SCAN", "program": "our DFT code", "energy_above_hull_meV_per_atom": 45, "magnetic_order": "none"}, "notes_on_the_results": {"notes": ["Within 1.5 eV of the Fermi level the density of states, per eV and atom and averaged over about 0.1 eV, is highest (0.35) at the lower end of that range. Within 1.5 eV of the Fermi level it is lowest (0.24) at −0.25 eV.", "The rest of the states lies in shells that aren't named, such as most elements' outer s, or in no orbital, as between the atoms. At the Fermi level it is so large that the named shells are a poor description. Most metals' empty p shells aren't projected on, so their neighbours' counts and shares take in part of that weight.", "The remaining notes are on the crystal's structure and ground state.", "The crystal lies 45 meV per atom above another structure of this formula, one from Alexandria in space group P4/mmm."]}, "run_times": {"this_property": ["Our DFT code, r²SCAN single point with density of states (4 atoms, 10×10×10 k-mesh, 18×18×18 k-mesh for the density of states): 20 s on 4 vCPUs (AMD EPYC)."]}}